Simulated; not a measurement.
{"formula": "C14H14N4S2", "space_group": "P2_1/c", "property": "orbital make-up of the electronic states", "method": {"name": "r²SCAN+rVV10, with Löwdin's projections of the states", "program": "our DFT code", "known_error": "In our tests on 61 crystals, our DFT code and VASP agreed within 0.05 eV on a centre and 1 point on a share nine times in ten, but another choice of orbitals often changes a share by 10 to 60% of itself, and typically moves a centre by 0.1 eV, or by 0.3 for an early metal's d and 0.7 for a metal's p."}, "notes": ["Our DFT code projects the states on free atoms' orbitals, made orthogonal by Löwdin's method, and our own script averages over energy, so counts and shares are approximate.", "A shell's centre is the mean energy of the middle 80% of its filled states, over all its element's atoms, and its marks are the means around their 10% and 90% points. Its count includes its share of the bonds, so a formally empty shell has one too.", "Energies are from the valence-band top, and states are counted down to −12 eV. A shell may have gaps between its marks, so its centre is a mean and needn't be a level. Weight in a distant band can pull a mark far out, and the centre too.", "The shares of the highest filled and the lowest empty state are means over any states that are degenerate with them. Those within 0.3 eV can differ, since a flatter band nearby can outweigh that state.", "The rest of the states lies in shells that aren't named, such as most elements' outer s, or in no orbital, as between the atoms."], "caution": "Some of these results are doubtful; see the notes after them.", "values": {"filled_shells": {"C 2p": {"electrons_per_atom": 2.7, "centre_eV": -5.42, "lower_mark_eV": -9.8, "upper_mark_eV": -1.7}, "H 1s": {"electrons_per_atom": 0.7, "centre_eV": -6.22, "lower_mark_eV": -10.2, "upper_mark_eV": -2.9}, "N 2p": {"electrons_per_atom": 3.5, "centre_eV": -4.99, "lower_mark_eV": -10.2, "upper_mark_eV": -1.0}, "S 3p": {"electrons_per_atom": 4.3, "centre_eV": -1.48, "lower_mark_eV": -5.1, "upper_mark_eV": -0.1}}, "shares_within_0.3_eV_of_the_valence_band_top_percent": {"S 3p": 87, "C 2p": 5, "N 2p": 5, "H 1s": 1, "the rest": 3}, "shares_within_0.3_eV_of_the_conduction_band_bottom_percent": {"C 2p": 41, "N 2p": 26, "S 3p": 24, "H 1s": 4, "the rest": 4}, "shares_of_the_highest_filled_state_percent": {"S 3p": 87, "C 2p": 6, "N 2p": 4, "the rest": 2}, "shares_of_the_lowest_empty_state_percent": {"C 2p": 43, "N 2p": 25, "S 3p": 22, "H 1s": 5, "the rest": 5}}, "structure": {"cell": {"a": 8.053, "b": 5.26, "c": 16.053, "beta": 94.64}, "sites": [["C", "4e", 0.0829, 0.0629, 0.4933], ["C", "4e", 0.1394, 0.7127, 0.2189], ["C", "4e", 0.27, 0.0997, 0.0464], ["C", "4e", 0.2677, 0.5389, 0.2353], ["C", "4e", 0.2728, 0.5966, 0.6148], ["C", "4e", 0.4049, 0.5534, 0.1881], ["C", "4e", 0.4075, 0.7621, 0.6266], ["H", "4e", 0.0409, 0.2083, 0.0902], ["H", "4e", 0.0307, 0.7925, 0.7546], ["H", "4e", 0.2734, 0.0036, 0.9856], ["H", "4e", 0.2596, 0.1024, 0.784], ["H", "4e", 0.3807, 0.2224, 0.0535], ["H", "4e", 0.5087, 0.0772, 0.6989], ["H", "4e", 0.5121, 0.7491, 0.5883], ["N", "4e", 0.1221, 0.2488, 0.5462], ["N", "4e", 0.1415, 0.6073, 0.6602], ["S", "4e", 0.1999, 0.5299, 0.9176]], "relaxed_in": "r²SCAN+rVV10", "starting_structure": "a measured one from the Crystallography Open Database"}, "ground_state": {"method": "r²SCAN+rVV10", "program": "our DFT code", "energy_above_hull_meV_per_atom": 203, "magnetic_order": "none"}, "notes_on_the_results": {"notes": ["What a shell has below the lowest energy that is counted, as in the 2s bands of N, O and F, is left out, so its count can be short. That limit may run through a band here, so the marks and centres of H 1s and N 2p may depend on it.", "The remaining notes are on the crystal's structure and ground state.", "Its volume ends 6% smaller than in the measured structure from which it began. The calculation leaves out thermal and zero-point expansion.", "In our tests on crystals of molecules, so narrow a gap in r²SCAN+rVV10 was typically 25 to 40% narrower than HSE06's, which may itself be too narrow."]}, "run_times": {"this_property": ["Our DFT code, r²SCAN+rVV10 single point with density of states (68 atoms, 45 k-points, 308-point k-mesh for the density of states): 1.9 min on 16 vCPUs (AMD EPYC)."]}}